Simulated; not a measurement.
{"formula": "CdSnSbP", "space_group": "I2_12_12_1", "property": "lattice thermal conductivity", "of": {"temperature_K": 600}, "method": {"name": "the phonons' Boltzmann equation with three-phonon, four-phonon and isotope scattering but none by electrons, and wave-like tunnelling between branches, on forces from r²SCAN+rVV10", "program": "The DFT code, phono3py 4.13 and FourPhonon 1.3, with our own scripts for the force constants", "known_error": "In our test of r²SCAN near 300 K on 44 crystals that are bonded in three dimensions, it lay typically 13% above single crystals' measured values and 50% above polycrystals', and one in ten was off by a factor of 2. None of those was a metal or a magnet, or held hydrogen."}, "notes": ["Sb and P are ordered here on sites with like surroundings, over which a real sample may mix them at random. The conductivity is the ordered model's. Scattering by disorder is left out, so the disordered alloy's may be several times lower, above all where it mixes unlike masses.", "The conductivity is a mean over directions, for the perfect lattice as it is at 0 K, whether or not that survives to this temperature.", "The force constants were fitted to the forces in 178 randomly displaced supercells, without the long-range forces of Born charges, which need a gap.", "The strongest bonds set the cubic forces' share, which says little of a loosely held atom.", "The carriers' medians are weighted by the heat that each mode carries, and that of the free path needn't be the product of the other two. These medians follow whichever modes still carry the heat, so more scattering can raise them.", "Branches are counted from the lowest at each wavevector.", "The phonons' mesh has 1,210 wavevectors, and a listed mode's share of the heat is that of all its equivalent wavevectors together. The modes nearest Γ also stand for the longer waves that the mesh misses, so their shares, and those of the lowest frequencies, depend on the mesh. The four-phonon rates are sampled at random, so the lifetime and share of a mode that is scattered mostly that way can be far off.", "Tunnelling between branches is in the conductivity, and is left out of the shares of the heat and of the medians.", "The grains' walls are taken to scatter every phonon. The values by axis within one grain have the bulk crystal's tunnelling.", "The heat capacity and the diffusivity too are the vibrations' alone.", "The supercells' electrons are smeared by 0.2 eV, which weakens any anomaly that comes from the Fermi surface.", "Wavevectors q are in the reciprocal axes of the conventional cell.", "The values leave out spin–orbit coupling."], "caution": "The crystal's structure or ground state is in some doubt; see the notes after the results.", "structure": {"cell": {"a": 6.127, "b": 6.263, "c": 12.296}, "sites": [["Cd", "4c", 0, 0.25, 0.1033], ["Sn", "4c", 0, 0.25, 0.6174], ["Sb", "4a", 0.2354, 0, 0.25], ["P", "4b", 0.25, 0.516, 0]], "relaxed_in": "r²SCAN+rVV10", "starting_structure": "a calculated one from the Open Quantum Materials Database"}, "values": {"conductivity_W_per_m_K": 2.4, "conductivity_by_axis_W_per_m_K": {"a": 2.3, "b": 2.8, "c": 2.2}, "isotopically_pure_conductivity_W_per_m_K": 2.4, "conductivity_in_100_nm_grains_W_per_m_K": 1.4, "conductivity_by_axis_within_one_100_nm_grain_W_per_m_K": {"a": 1.3, "b": 1.6, "c": 1.2}, "frequency_below_which_heat_is_carried_in_100_nm_grains_cm-1": {"50%": 35, "90%": 97}, "percent_of_heat_by_the_lowest_three_branches_in_100_nm_grains": 60, "lattice_thermal_diffusivity_mm2_per_s": 1.8, "isochoric_heat_capacity_MJ_per_m3_K": 1.38, "heat_carriers": {"median_free_path_nm": 91, "median_speed_km_per_s": 1.9, "median_lifetime_ps": 44, "percent_of_heat_capacity_that_carries_half_the_heat": 0.45}, "frequency_below_which_heat_is_carried_cm-1": {"50%": 25, "90%": 77}, "percent_of_heat_by_frequency_cm-1": {"0 to 20": 38, "20 to 40": 37, "40 to 60": 10, "60 to 80": 6, "80 to 100": 4, "100 to 120": 3, "over 120": 2}, "percent_of_heat_by_branch": {"1": 30, "2": 27, "3": 20, "4": 1, "5": 3, "6": 3, "7 to 24": 16}, "modes_that_carry_the_most_heat": [{"branch": 3, "at": "q = (0, 0, 1/5)", "equivalent_wavevectors": 2, "frequency_cm-1": 20, "speed_km_per_s": 3.6, "lifetime_ps": 120, "percent_of_heat": 3.9}, {"branch": 3, "at": "q = (1/11, 0, 0)", "equivalent_wavevectors": 2, "frequency_cm-1": 18, "speed_km_per_s": 3.5, "lifetime_ps": 110, "percent_of_heat": 3.0}, {"branch": 3, "at": "q = (1/11, 1/11, 0)", "equivalent_wavevectors": 4, "frequency_cm-1": 28, "speed_km_per_s": 3.7, "lifetime_ps": 56, "percent_of_heat": 3.0}, {"branch": 3, "at": "q = (0, 1/11, 0)", "equivalent_wavevectors": 2, "frequency_cm-1": 18, "speed_km_per_s": 3.7, "lifetime_ps": 90, "percent_of_heat": 2.7}, {"branch": 1, "at": "q = (0, 1/11, 0)", "equivalent_wavevectors": 2, "frequency_cm-1": 11, "speed_km_per_s": 2.3, "lifetime_ps": 190, "percent_of_heat": 2.1}, {"branch": 2, "at": "q = (1/11, 1/11, 1/5)", "equivalent_wavevectors": 8, "frequency_cm-1": 16, "speed_km_per_s": 1.7, "lifetime_ps": 100, "percent_of_heat": 2.1}, {"branch": 1, "at": "q = (1/11, 1/11, 1/5)", "equivalent_wavevectors": 8, "frequency_cm-1": 15, "speed_km_per_s": 1.8, "lifetime_ps": 91, "percent_of_heat": 2.0}, {"branch": 1, "at": "q = (1/11, 1/11, 0)", "equivalent_wavevectors": 4, "frequency_cm-1": 11, "speed_km_per_s": 1.6, "lifetime_ps": 210, "percent_of_heat": 2.0}], "heat_capacity_weighted_anharmonic_linewidth_percent_of_frequency": 3.2, "that_linewidth_without_four_phonon_scattering_percent": 2.1, "cubic_forces_at_classical_thermal_displacements_percent_of_harmonic": 27, "four_phonon_percent_of_heat_carrying_phonons_scattering": 28, "tunnelling_percent_of_conductivity": 4}, "ground_state": {"method": "r²SCAN+rVV10", "program": "dft", "energy_above_hull_meV_per_atom": 44, "magnetic_order": "none"}, "notes_on_the_results": {"notes": ["In r²SCAN+rVV10 the crystal has no gap, or one of under 0.1 eV. Heat that electrons carry, which is most of a good metal's, is left out, and so is their scattering of phonons. In our test, InAs, InSb and black phosphorus, whose calculated gaps are under 0.1 eV, came within 13% of their measured conductivities. Cu, TiC and θ-TaN came within 15% of the lattice's part in published calculations that have that scattering, but W was 4 times as high. Al was about 2 to 3.5 times as high as published even without it. TiN, HfN, TaC and NbC, which were checked for their high values, were 4 to 9 times as high as published lattice parts.", "The conductivity would be 42% higher without four-phonon scattering, and 1% lower in the relaxation-time approximation.", "Our own correction for the longest sound waves, which phono3py's mesh samples poorly, gives 15% of the conductivity.", "Tunnelling isn't calculated again for the mean values without four-phonon scattering, with one isotope of each element and in grains, but is held at 0.09 W/(m K).", "By the fitted force constants, the lowest optical mode at Γ is 42 cm⁻¹, with 57% of its kinetic energy on Cd, 19% on Sn and 16% on Sb; and the lowest mode of the waves that double the cell, at q = (1/2, 1/2, 0), is 33 cm⁻¹, with 46% of its kinetic energy on Sb, 35% on Cd and 18% on Sn. Under 40 cm⁻¹ the fit can be off by tens of cm⁻¹, and can hide a weak instability.", "A separate calculation of its harmonic spectrum, by frozen waves, found no imaginary mode at its own wavevectors.", "The remaining notes are on the crystal's structure and ground state.", "In r²SCAN+rVV10, a gap as narrow as this crystal's is often half the real one, or less."]}, "run_times": {"this_property": ["Drawing of randomly displaced supercells: 1 s on 4 vCPUs (AMD EPYC).", "r²SCAN+rVV10 single point, 182 runs: from 15 s (32 atoms, 16 k-points) to 90 s (24 atoms, 75 k-points) on 16 vCPUs (AMD EPYC), summing to 89 min.", "phono3py and FourPhonon, phonon Boltzmann transport with three-phonon scattering and randomly sampled four-phonon processes, after a fit of force constants to given forces (8 atoms, 1,210 three-phonon q-points): 2.9 min on 16 vCPUs (Intel Xeon).", "Together these used 24 vCPU-hours."]}}